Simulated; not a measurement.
{"formula": "IrPTe", "space_group": "Pbca", "property": "point defect", "of": {"defect": "Se on P's site"}, "method": {"name": "DD-RSH-CAM supercell at one k-point, with the atoms held where r²SCAN left them after a search in PBEsol, and corrected for its size", "program": "VASP 6.6.1, with our DFT code for the band gap and the permittivities, and pydefect 0.10.1 for the correction", "known_error": "Seventeen donors' levels were 0.19 eV from measured ones on average, but the six deeper than 0.1 eV were 0.4 off and the worst 1.7."}, "notes": ["Charges from +1 to −1 were calculated, in a supercell of 96 atoms whose images lie 12.2 Å apart. There, at one mean-value k-point, away from Γ, VASP relaxed ten defect structures with PBEsol, and then, with r²SCAN, the best at each charge that the defect held. A relaxation stops, often at its first step in the second functional, once it is predicted to gain under 4 meV more in the first or 8 meV in the second, and that gain is counted. One that runs out of steps may have up to 50 meV left. The size correction (after Kumagai and Oba) uses a static permittivity of 20 to 24 by axis.", "VASP then ran DD-RSH-CAM on three of the defect's structures and on the perfect cell, with the atoms held. Those are the states that were stable in r²SCAN or might become so, and the hybrid hasn't tested any other charge. The valence-band top is the perfect cell's highest level, moved by r²SCAN's step from its k-point to the true top, and the gap of 1.3 eV is DD-RSH-CAM's by our DFT code. These values leave out spin–orbit coupling, which hardly changes the ground state's gap. DD-RSH-CAM's share of exact exchange falls from 100% at short range to 6% at long range, which is the inverse of the crystal's electronic permittivity, and is half way between at 0.3 Å. Where a band edge is made of d levels whose shell isn't full, DD-RSH-CAM's gap can be far too wide: by 1 to 3 eV in the monoxides from MnO to NiO (Liu et al., 2020, J. Phys.: Condens. Matter 32, 015502). In our tests it is 0.7 eV too wide in TiO₂, whose shell is empty, and in LiCoO₂, whose cobalt has no moment, it is 6.5 eV where HSE06 gives 4.2.", "Only the nearest neighbours are listed, so longer bonds may be left out.", "The remaining notes are on the crystal's structure and ground state.", "A real form can lie above another if it is made at high pressure or temperature. DFT can also misrank two forms, as r²SCAN puts rutile above anatase, and hcp Co above bcc."], "caution": "Some of these results are doubtful; see the notes after them.", "structure": {"cell": {"a": 6.069, "b": 6.089, "c": 12.305}, "sites": [["Ir", "8c", 0.0209, 0.174, 0.1418], ["P", "8c", 0.123, 0.5455, 0.1898], ["Te", "8c", 0.1197, 0.2112, 0.9271]], "relaxed_in": "r²SCAN", "starting_structure": "a calculated one from the Materials Project"}, "values": {"host_band_gap_eV": 1.34, "stable_charges": [1, 0], "further_charges_may_be_stable": true, "transition_levels": [{"charges": "+1/0", "above_valence_band_eV": null, "below_conduction_band_eV": null}]}, "ground_state": {"method": "r²SCAN", "program": "our DFT code", "energy_above_hull_meV_per_atom": 36, "magnetic_order": "none"}, "notes_on_the_results": {"notes": ["A carrier is widely spread in the hybrid. In so small a cell its exchange with itself and the size correction then make its level too deep, so that isn't settled.", "As the Fermi level rises through the gap, the defect's charge goes from +1 to 0. (+1/0) isn't settled, and came out 1.21 eV above the valence-band top and 0.12 eV below the conduction-band bottom. No negative state was found to be stable in the gap (though the crossing (0/−1) lies only 0.10 eV inside the conduction band).", "Counting from the valence-band top, the study from r²SCAN's energies, in HSE06's gap of 1.5 eV, has (+1/0) at 1.50 eV. That puts (+1/0) 0.03 eV below HSE06's conduction-band bottom.", "At a charge of +1, it has 3 Ir at 2.46 to 2.51 Å and 1 Te at 2.61 Å, where P had 3 Ir at 2.37 to 2.42 Å and 1 Te at 2.54 Å. At a charge of 0, with one unpaired electron and 45% of the atoms' spin on one Te and one Se, it has 3 Ir at 2.46 to 2.50 Å and 1 Te at 2.73 Å, where P had 3 Ir at 2.37 to 2.42 Å and 1 Te at 2.54 Å.", "At a charge of 0 a carrier has a wide orbital, which in so small a cell gains up to 0.09 eV too much by exchange with itself, so it may be bound that much less.", "This method has missed carriers that trap themselves on low-spin Co in its oxides, so it may miss one on Ir here, and a level near a band edge may in truth be deeper. At a charge of −1 the extra electrons spread widely from each of the search's usual starting structures that settled in PBEsol, whose conduction band lies too low. So four distorted starting structures were relaxed again at a k-point where that band lies 0.33 eV higher. The lowest structure that kept those electrons localised wasn't the best at that charge back at the usual k-point. A DX centre isn't ruled out.", "The remaining notes are on the crystal's structure and ground state.", "Another structure of this formula, one built by analogy with a form of IrAsTe, in space group P2_13, lies 28 meV per atom below the crystal.", "Without spin–orbit coupling, a narrow gap in r²SCAN of a compound of Sb, Te, Hg or Tl can be too wide as well as too narrow."]}, "run_times": {"this_property": ["Our DFT code, r²SCAN DFPT permittivity and Born charges with their ground state (24 atoms, 48 k-points, further k-points of its own for the field's response): 3.0 min on 16 vCPUs (AMD EPYC).", "Our DFT code, RPA@r²SCAN dielectric matrix at one q-point with its ground state (24 atoms, 2 k-points, 1,897 empty bands, 150 eV screening cutoff): 1.9 min on 16 vCPUs (AMD EPYC).", "Our DFT code, DD-RSH-CAM single point (24 atoms, 75 k-points): 2.8 min on 32 vCPUs (AMD EPYC).", "Our DFT code, DD-RSH-CAM's screened stand-in single point with band energies (24 atoms, 75 k-points, bands at 4 k-points): 7.0 min on 32 vCPUs (AMD EPYC).", "Our DFT code, r²SCAN single point (24 atoms, 24 k-points): 15 s on 4 vCPUs (AMD EPYC).", "Our DFT code, HSE06 single point with band energies (24 atoms, 75 k-points, bands at 4 k-points): 6.2 min on 32 vCPUs (AMD EPYC).", "Our DFT code, r²SCAN single point with band energies (24 atoms, 75 k-points, bands at 4 k-points): 10 s on 16 vCPUs (AMD EPYC).", "Our DFT code, r²SCAN DFPT Γ-point phonons, permittivity and Born charges with their ground state (24 atoms, 48 k-points, further k-points of its own for the field's response): 3.3 min on 16 vCPUs (AMD EPYC).", "pydefect, finite-size charge corrections, 13 runs: 2 s each on 4 vCPUs, summing to 26 s.", "Its runs, timed or not, include those on the perfect crystal, and the semilocal search for the defect's structures."]}}